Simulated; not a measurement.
{"formula": "La2Ni3RhSb4", "space_group": "P-4m2", "property": "optical response and colour of a metal", "method": {"name": "r²SCAN", "program": "dft", "known_error": "In our tests on 21 metals, its reflectance near 633 nm missed the measured one by 4 percentage points in the median, but by 19 to 28 in copper, TiN and AuAl₂, and in an earlier test by 38 in VN."}, "notes": ["The spectrum is that of independent particles, without local fields or spin–orbit coupling. The free electrons' damping isn't calculated, but taken as 0.1 eV. The transitions between bands are smeared by 0.1 eV, and their lifetimes, which would smooth peaks and dips, are left out.", "A reflectance is a flat surface's at normal incidence, and the colour is that of its mirror reflection in daylight. They and ε are means over polarisations. The film is free-standing and has that mean ε, and the sunlight is AM1.5G. The sphere is far smaller than the wavelength, and a value for a range is a mean over photon energy.", "r²SCAN misplaces the f levels of La, so the transitions from or to them are unreliable.", "The lowest plasmon is taken as the first energy at which ε₁ rises through zero with an ε₂ under 2, or under 5 if that zero is sharp. The strongest peak of energy loss can lie far higher. Over 8 eV ε₁ often grazes zero, so the plasmon can be many eV wide, and another zero could have counted. Its energy hasn't been tested against measurement."], "structure": {"cell": {"a": 4.537, "c": 10.034}, "sites": [["La", "2g", 0, 0.5, 0.2426], ["Ni", "1a", 0, 0, 0], ["Ni", "2g", 0, 0.5, 0.6175], ["Rh", "1b", 0.5, 0.5, 0], ["Sb", "1c", 0.5, 0.5, 0.5], ["Sb", "1d", 0, 0, 0.5], ["Sb", "2g", 0, 0.5, 0.869]], "relaxed_in": "r²SCAN", "starting_structure": "a calculated one from the Alexandria database"}, "values": {"unscreened_plasma_energy_of_free_electrons_eV": 3.48, "least_unscreened_plasma_energy_over_polarisations_eV": 2.73, "polarisation_of_plasmon_and_onset": "across c", "lowest_plasmon_eV": 14.92, "interband_onset_eV": null, "reflectance_percent": {"450 nm": 42, "550 nm": 48, "633 nm": 49, "650 nm": 50}, "permittivity_at_633_nm": {"ε1": 0.28, "ε2": 16}, "interband_ε2": {"0.5 eV": 50, "0.75 eV": 38, "1 eV": 29, "1.25 eV": 20, "1.5 eV": 21, "2 eV": 15, "3 eV": 11, "5 eV": 7.9}, "colour_CIELAB": {"L*": 75, "a*": -1, "b*": 6, "C*": 6}, "sunlight_absorbed_by_an_opaque_piece_percent": 46, "daylight_through_a_10_nm_film_percent": 30, "width_of_hyperbolic_range_eV": 0.0, "absorption_of_a_small_sphere_in_water_um2_per_um3": {"400 to 700 nm": 18, "700 to 1350 nm": 6.7}, "mean_interband_ε2_from_800_to_2500_nm": 31}, "ground_state": {"method": "r²SCAN", "program": "dft", "energy_above_hull_meV_per_atom": 14, "magnetic_order": "none"}, "notes_on_the_results": {"notes": ["The free electrons' plasma energy is 3.48 eV (3.8 across c and 2.7 along c). The plasmon is given for light polarised across c, where the crystal conducts best. That polarisation's ε₁ first rises through zero at 2.64 eV, but with an ε₂ of 11 that is too damped to count as a plasmon. The lowest zero that is sharp, or has little loss, is the plasmon at 14.92 eV.", "Up to 8 eV, the mean ε₂ of the transitions between bands has local peaks of 13 at 3.8 eV and 9.5 at 5.4 eV. For light polarised across c, the ε₂ of the transitions between bands is already over 1 at 0.3 eV, the lowest energy that is looked at, so no onset is given. A clear window, in which it stays under 1 just above the plasmon, is looked for only where the plasmon lies under 5 eV.", "At 633 nm, by axis, ε is −1.7 + 17i across c and 4.2 + 13i along c. Depending on the polarisation, it reflects 53% across c and 42% along c, a contrast of 11 points.", "The absorption of a small sphere of it in water has no strong, clear peak between 0.5 and 5 eV, but rises to 51 μm² per μm³ by 5 eV. The sphere's plasmon needs ε₁ near −3.5 and a small ε₂.", "From 1.56 eV to 2.63 eV, ε₁ is negative for one polarisation and positive for another, and that is the widest of several such stretches. But to count as hyperbolic it has to be larger in size than ε₂ in both, and no such range is 0.05 eV wide. Within that stretch it comes nearest at 1.84 eV, where ε is −2.1 + 18i across c and 3.2 + 13i along c."]}, "run_times": {"this_property": ["r²SCAN single point with independent-particle optics (10 atoms, 294 k-points, 147-point k-mesh for the optics, 182 bands, k·p interpolation between the k-points): 2.8 min on 4 vCPUs (AMD EPYC)."]}}